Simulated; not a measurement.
{"material": "La₃Sn₇ on SiGe(110)", "family": "metallic compounds on silicon and germanium", "design": {"semiconductor": "SiGe", "face": "(110)", "contact": "La3Sn7"}, "name": "La₃Sn₇ on SiGe(110)", "semiconductor": "SiGe", "semiconductor_face": "(110)", "contact": "La3Sn7", "contact_structure": "relaxed from COD 1563210", "contact_space_group": "Cmmm", "spin": "none, so any magnetic order is left out", "terminating_element": null, "segregated_element": null, "method": "Periodic cells of alternating semiconductor and contact, each with two interfaces and its own orientation of the contact, which takes the strain. The learned potential PET-MAD chose each cell's endings and arrangement. Our DFT code then relaxed all but the semiconductor's middle in r²SCAN (PAW, 480 eV). A barrier joins r²SCAN's Fermi level to the bulk's HSE06 band edges through the electrostatic potential in that middle, with spin–orbit coupling in the valence edge. It and the interface energy are means of the cell's two interfaces. The interface energy is against the bulk semiconductor and the strained contact, whose strain energy is the learned potential's, at the chemical potentials given, which are in the middle of any range that is left free, and against the pure element for any added atoms. That with no reservoir has each cell at the potentials that favour it least, of those that the two crystals allow. A relaxation has settled once its forces are under 0.12 eV/Å and the next step promises under 0.03 eV, or once they are under 0.35 eV/Å and two steps have gained under 0.03 eV.", "check_against_measurements": {"summary": "This method failed its comparison with measurements on such contacts. Against published barriers of 12 compound contacts on Si and Ge, half of them sputtered nitrides and most with one reading, it was 0.30 eV off (root mean square). The difference between two contacts was 0.36 eV off, which is worse than the 0.26 eV of predicting none, and had the right sign in only 7 of 18 pairs that differ by 0.2 eV or more. Three of the nitrides, including the worst miss, had an amorphous layer at the interface, which the calculation lacks, but it fails without them too. SiGe and interface energies are unchecked. So these values are this method's, and aren't known to be a real contact's.", "properties": {}}, "notes": ["every interface is clean and at 0 K; the search lets the outer 3 to 4 Å of each crystal mix, which for a reactive metal can take up most or all of the contact, as that may be only 11 Å thick", "the search is short and can miss the lowest arrangement, and the barriers have no image lowering or band bending", "the k-mesh is shifted to leave out the zone's centre, so states at a band's very edge aren't sampled; a negative barrier means that the Fermi level lies in the band, and its size is rough", "VASP supplied the band edges' small steps from the k-mesh to the true extrema, and the spin–orbit shift", "SiGe is an ordered crystal, which stands for the alloy with equal parts"], "caution": "Some of these results are doubtful; see the notes after them.", "electron_barrier_eV": 0.85, "hole_barrier_eV": 0.18, "hse06_band_gap_eV": 1.03, "interface_energy_J_per_m2": 0.34, "interface_energy_with_no_reservoir_J_per_m2": 0.97, "values_are": "means over the cells", "cells_without_a_result": 0, "barrier_standard_error_eV": 0.1, "barrier_standard_error_is": "from the 0.14 eV by which such a contact's cells usually scatter", "chemical_potentials_against_the_elements_eV": {"Si": 0.01, "Ge": 0.01, "La": -1.27, "Sn": -0.54}, "cells": [{"contact_face": "(010)", "contact_strains_percent": [4.3, -3.0], "area_angstrom2": 108.7, "formula": "Ge68La26Si65Sn45", "electron_barrier_eV": 0.88, "hole_barrier_eV": 0.15, "interface_energy_J_per_m2": 0.32, "rough_electron_barriers_at_the_semiconductors_upper_and_lower_faces_from_the_field_in_its_middle_eV": [0.83, 0.93], "k_mesh": [4, 2, 1], "largest_force_eV_per_angstrom": 0.068, "relaxation_settled": true, "thickest_mixed_layer_angstrom": 0.7, "contact_atoms": 71, "contact_atoms_over_3.6_angstrom_from_the_semiconductors": 55, "structure_from_the_learned_potential": {"lattice_angstrom": [[3.921, 5.545, 0.0], [-11.762, 11.089, 0.0], [3.738, -0.3, 45.697]], "species": ["Sn", "Sn", "Sn", "Sn", "Sn", "Sn", "Sn", "Sn", "Sn", "Sn", "La", "La", "La", "La", "La", "Ge", "Ge", "Si", "Si", "Ge", "Ge", "Ge", "Ge", "Si", "Si", "Ge", "Si", "Ge", "Ge", "Si", "Si", "Si", "Ge", "Si", "Si", "Ge", "Ge", "Si", "Si", "Si", "Ge", "Ge", "Ge", "Si", "Si", "Ge", "Ge", "Si", "Si", "Si", "Si", "Si", "Ge", "Ge", "Ge", "Ge", "Ge", "Si", "Si", "Si", "Si", "Si", "Ge", "Ge", "Ge", "Ge", "Ge", "Si", "Si", "Si", "Si", "Si", "Ge", "Ge", "Ge", "Ge", "Ge", "Si", "Si", "Si", "Si", "Si", "Ge", "Ge", "Ge", "Ge", "Ge", "Si", "Si", "Si", "Si", "Si", "Ge", "Ge", "Ge", "Ge", "Ge", "Si", "Si", "Si", "Si", "Si", "Ge", "Ge", "Ge", "Ge", "Ge", "Si", "Si", "Si", "Si", "Si", "Ge", "Ge", "Ge", "Ge", "Ge", "Ge", "Ge", "Si", "Si", "Ge", "Ge", "Si", "Ge", "Si", "Si", "Si", "Ge", "Ge", "Ge", "Si", "Si", "Si", "Ge", "Si", "Ge", "Si", "Ge", "Ge", "Si", "Si", "Ge", "Ge", "Si", "Si", "La", "Ge", "Ge", "La", "La", "La", "La", "La", "Sn", "Sn", "Sn", "Sn", "Sn", "Sn", "Sn", "Sn", "Sn", "Sn", "La", "La", "La", "La", "La", "Sn", "Sn", "Sn", "Sn", "Sn", "Sn", "Sn", "Sn", "Sn", "Sn", "Sn", "Sn", "Sn", "Sn", "Sn", "La", "La", "La", "La", "La", "Sn", "Sn", "Sn", "Sn", "Sn", "Sn", "Sn", "Sn", "Sn", "Sn", "La", "La", "La", "La", "La"], "cartesian_positions_angstrom": [[-10.824, 11.892, -17.285], [-5.306, 8.672, -17.332], [-0.588, 9.694, -17.26], [0.185, 5.307, -17.209], [-6.08, 13.038, -17.197], [-4.765, 6.477, -15.507], [0.586, 2.932, -15.319], [-6.46, 15.333, -15.296], [-5.641, 10.809, -15.318], [-0.161, 7.545, -15.285], [-2.877, 9.215, -14.473], [-7.7, 8.076, -14.425], [2.336, 5.696, -14.3], [-2.087, 4.793, -14.2], [-8.107, 12.592, -14.075], [0.732, 1.289, -12.976], [-5.665, 6.206, -12.966], [-1.458, 2.497, -12.134], [-5.841, 13.744, -11.997], [-7.866, 9.828, -11.974], [-4.134, 4.302, -11.961], [0.115, 4.428, -11.939], [-7.713, 15.285, -11.901], [-1.991, 8.134, -11.841], [-5.855, 8.336, -11.71], [-3.858, 9.727, -11.7], [1.939, 2.891, -11.607], [2.027, 6.977, -9.939], [-5.89, 12.504, -9.895], [-7.834, 11.065, -9.89], [0.036, 5.592, -9.85], [-3.972, 5.513, -9.853], [-1.979, 6.894, -9.808], [-7.842, 16.569, -9.826], [-3.937, 11.104, -9.773], [-9.805, 12.455, -9.738], [-5.898, 6.952, -9.728], [-1.922, 2.782, -7.929], [-5.881, 13.844, -7.886], [-1.97, 8.302, -7.858], [0.035, 4.187, -7.881], [-7.851, 9.713, -7.879], [-3.916, 4.136, -7.885], [-9.797, 13.846, -7.8], [-5.889, 8.336, -7.8], [-7.836, 15.229, -7.833], [-3.92, 9.711, -7.819], [-7.844, 11.084, -5.896], [-3.914, 5.524, -5.904], [-3.92, 11.096, -5.868], [-11.768, 11.087, -5.884], [0.01, 5.549, -5.896], [-5.88, 12.48, -5.896], [-1.959, 6.927, -5.886], [-5.872, 6.923, -5.866], [-9.804, 12.464, -5.855], [1.969, 6.955, -5.923], [-5.881, 13.861, -3.921], [-1.96, 8.317, -3.921], [-5.881, 8.317, -3.921], [-9.802, 13.861, -3.921], [-1.96, 2.772, -3.921], [-7.841, 9.703, -3.921], [-3.921, 4.158, -3.921], [-3.921, 9.703, -3.921], [-7.841, 15.248, -3.921], [0.0, 4.158, -3.921], [-7.841, 11.089, -1.96], [-3.921, 5.545, -1.96], [-3.921, 11.089, -1.96], [0.0, 0.0, -1.96], [0.0, 5.545, -1.96], [-5.881, 12.475, -1.96], [-1.96, 6.931, -1.96], [-5.881, 6.931, -1.96], [-9.802, 12.475, -1.96], [1.96, 6.931, -1.96], [-5.881, 13.861, 0.0], [-1.96, 8.317, 0.0], [-5.881, 8.317, 0.0], [-9.802, 13.861, 0.0], [-1.96, 2.772, 0.0], [-7.841, 9.703, 0.0], [-3.921, 4.158, 0.0], [-3.921, 9.703, 0.0], [-7.841, 15.248, 0.0], [0.0, 4.158, 0.0], [-7.841, 11.089, 1.96], [-3.921, 5.545, 1.96], [-3.921, 11.089, 1.96], [-11.762, 11.089, 1.96], [0.0, 5.545, 1.96], [-5.881, 12.475, 1.96], [-1.96, 6.931, 1.96], [-5.881, 6.931, 1.96], [-9.802, 12.475, 1.96], [1.96, 6.931, 1.96], [-5.881, 13.861, 3.921], [-1.96, 8.317, 3.921], [-5.881, 8.317, 3.921], [1.96, 2.772, 3.921], [-1.96, 2.772, 3.921], [-7.841, 9.703, 3.921], [-3.921, 4.158, 3.921], [-3.921, 9.703, 3.921], [-7.841, 15.248, 3.921], [0.0, 4.158, 3.921], [-7.85, 11.07, 5.886], [-3.914, 5.555, 5.891], [-3.931, 11.085, 5.899], [-11.769, 11.08, 5.905], [0.002, 5.556, 5.853], [-5.894, 12.459, 5.858], [-1.955, 6.95, 5.888], [-5.881, 6.929, 5.899], [-9.802, 12.471, 5.906], [1.958, 6.936, 5.888], [-0.0, 4.137, 7.767], [-7.846, 9.64, 7.821], [-1.97, 8.401, 7.817], [-5.907, 13.832, 7.81], [-7.845, 15.243, 7.886], [-3.896, 4.203, 7.878], [-1.963, 2.782, 7.846], [-3.963, 9.73, 7.895], [-9.8, 13.84, 7.896], [-5.88, 8.267, 7.902], [0.023, 5.457, 9.73], [-1.912, 7.063, 9.758], [-5.942, 12.446, 9.751], [1.932, 6.878, 9.759], [-7.878, 10.974, 9.804], [-3.858, 5.585, 9.877], [-7.869, 16.604, 9.884], [-9.798, 12.424, 9.865], [-3.963, 11.073, 9.914], [-5.896, 6.926, 9.924], [-6.09, 13.863, 11.701], [-7.849, 9.675, 11.878], [-3.941, 4.247, 11.9], [-2.044, 8.472, 11.894], [-2.24, 2.2, 11.987], [-7.913, 15.431, 11.998], [-4.091, 9.885, 12.008], [-5.942, 8.172, 12.011], [-9.401, 13.422, 12.052], [-1.262, 5.558, 12.302], [-0.038, 2.765, 12.956], [-7.323, 12.163, 13.017], [-4.366, 12.423, 14.127], [-9.629, 11.004, 14.346], [-3.951, 7.842, 14.379], [1.847, 4.533, 14.509], [-3.293, 3.16, 14.677], [-1.962, 10.534, 15.339], [-6.607, 9.549, 15.329], [-7.369, 13.764, 15.43], [-1.197, 6.005, 15.498], [-0.354, 1.747, 15.528], [-6.256, 7.22, 17.187], [-1.614, 8.314, 17.305], [-7.06, 11.611, 17.358], [-0.776, 3.898, 17.461], [-7.806, 16.067, 17.459], [-9.77, 13.298, 18.066], [1.172, 6.657, 18.127], [-3.564, 5.556, 18.102], [-4.315, 9.994, 18.046], [-8.969, 8.842, 18.017], [-0.37, 1.648, 20.409], [-1.188, 6.101, 20.429], [-1.977, 10.526, 20.421], [-6.657, 9.417, 20.417], [-7.416, 13.877, 20.393], [1.583, 4.423, 20.472], [-3.146, 3.337, 20.482], [-3.936, 7.78, 20.464], [-4.704, 12.203, 20.45], [-9.386, 11.066, 20.436], [-0.77, 3.886, 22.89], [-1.553, 8.331, 22.883], [-6.262, 7.221, 22.872], [-7.049, 11.632, 22.909], [-7.84, 16.065, 22.889], [1.195, 6.658, 22.882], [-3.515, 5.562, 22.89], [-4.299, 9.996, 22.893], [-9.016, 8.872, 22.893], [-9.792, 13.282, 22.877], [1.573, 4.411, 25.297], [-3.113, 3.33, 25.293], [-3.928, 7.782, 25.307], [-4.703, 12.208, 25.322], [-9.41, 11.074, 25.365], [-1.156, 6.104, 25.326], [-1.957, 10.541, 25.346], [-6.673, 9.404, 25.359], [-7.439, 13.854, 25.364], [-0.354, 1.656, 25.366], [1.193, 6.643, 27.662], [-3.498, 5.566, 27.65], [-4.323, 10.006, 27.711], [-9.021, 8.827, 27.764], [-9.761, 13.33, 27.744]]}, "structure_relaxed_in_r2scan": {"lattice_angstrom": [[3.921, 5.545, 0.0], [-11.762, 11.089, 0.0], [3.716, -0.282, 45.805]], "species": ["Sn", "Sn", "Sn", "Sn", "Sn", "Sn", "Sn", "Sn", "Sn", "Sn", "La", "La", "La", "La", "La", "Ge", "Ge", "Si", "Si", "Ge", "Ge", "Ge", "Ge", "Si", "Si", "Ge", "Si", "Ge", "Ge", "Si", "Si", "Si", "Ge", "Si", "Si", "Ge", "Ge", "Si", "Si", "Si", "Ge", "Ge", "Ge", "Si", "Si", "Ge", "Ge", "Si", "Si", "Si", "Si", "Si", "Ge", "Ge", "Ge", "Ge", "Ge", "Si", "Si", "Si", "Si", "Si", "Ge", "Ge", "Ge", "Ge", "Ge", "Si", "Si", "Si", "Si", "Si", "Ge", "Ge", "Ge", "Ge", "Ge", "Si", "Si", "Si", "Si", "Si", "Ge", "Ge", "Ge", "Ge", "Ge", "Si", "Si", "Si", "Si", "Si", "Ge", "Ge", "Ge", "Ge", "Ge", "Si", "Si", "Si", "Si", "Si", "Ge", "Ge", "Ge", "Ge", "Ge", "Si", "Si", "Si", "Si", "Si", "Ge", "Ge", "Ge", "Ge", "Ge", "Ge", "Ge", "Si", "Si", "Ge", "Ge", "Si", "Ge", "Si", "Si", "Si", "Ge", "Ge", "Ge", "Si", "Si", "Si", "Ge", "Si", "Ge", "Si", "Ge", "Ge", "Si", "Si", "Ge", "Ge", "Si", "Si", "La", "Ge", "Ge", "La", "La", "La", "La", "La", "Sn", "Sn", "Sn", "Sn", "Sn", "Sn", "Sn", "Sn", "Sn", "Sn", "La", "La", "La", "La", "La", "Sn", "Sn", "Sn", "Sn", "Sn", "Sn", "Sn", "Sn", "Sn", "Sn", "Sn", "Sn", "Sn", "Sn", "Sn", "La", "La", "La", "La", "La", "Sn", "Sn", "Sn", "Sn", "Sn", "Sn", "Sn", "Sn", "Sn", "Sn", "La", "La", "La", "La", "La"], "cartesian_positions_angstrom": [[-10.785, 11.884, -17.312], [-5.289, 8.632, -17.272], [-0.556, 9.734, -17.22], [0.217, 5.283, -17.201], [-6.086, 13.027, -17.157], [-4.733, 6.483, -15.424], [0.584, 2.913, -15.348], [-6.466, 15.341, -15.291], [-5.642, 10.791, -15.294], [-0.175, 7.514, -15.323], [-2.847, 9.208, -14.499], [-7.711, 8.063, -14.391], [2.349, 5.698, -14.244], [-2.077, 4.734, -14.177], [-8.13, 12.59, -14.068], [0.749, 1.287, -12.927], [-5.674, 6.16, -12.911], [-1.437, 2.494, -12.126], [-5.842, 13.727, -11.99], [-7.901, 9.836, -11.969], [-4.148, 4.31, -11.942], [0.123, 4.468, -11.953], [-7.692, 15.273, -11.855], [-1.978, 8.102, -11.878], [-5.877, 8.352, -11.687], [-3.862, 9.696, -11.676], [1.93, 2.937, -11.57], [2.026, 6.991, -9.926], [-5.887, 12.492, -9.888], [-7.83, 11.062, -9.868], [0.026, 5.613, -9.851], [-3.98, 5.525, -9.828], [-2.0, 6.91, -9.806], [-7.853, 16.57, -9.799], [-3.93, 11.099, -9.764], [-9.804, 12.455, -9.732], [-5.905, 6.962, -9.703], [-1.924, 2.794, -7.913], [-5.883, 13.839, -7.88], [-1.975, 8.305, -7.85], [0.029, 4.2, -7.882], [-7.864, 9.716, -7.861], [-3.923, 4.137, -7.873], [-9.805, 13.85, -7.791], [-5.898, 8.351, -7.78], [-7.838, 15.222, -7.823], [-3.924, 9.708, -7.81], [-7.85, 11.091, -5.888], [-3.916, 5.526, -5.9], [-3.925, 11.097, -5.866], [-11.773, 11.086, -5.878], [0.01, 5.549, -5.894], [-5.884, 12.482, -5.892], [-1.959, 6.928, -5.885], [-5.876, 6.923, -5.861], [-9.812, 12.466, -5.851], [1.967, 6.957, -5.919], [-5.881, 13.861, -3.921], [-1.96, 8.317, -3.921], [-5.881, 8.317, -3.921], [-9.802, 13.861, -3.921], [-1.96, 2.772, -3.921], [-7.841, 9.703, -3.921], [-3.921, 4.158, -3.921], [-3.921, 9.703, -3.921], [-7.841, 15.248, -3.921], [0.0, 4.158, -3.921], [-7.841, 11.089, -1.96], [-3.921, 5.545, -1.96], [-3.921, 11.089, -1.96], [0.0, 0.0, -1.96], [0.0, 5.545, -1.96], [-5.881, 12.475, -1.96], [-1.96, 6.931, -1.96], [-5.881, 6.931, -1.96], [-9.802, 12.475, -1.96], [1.96, 6.931, -1.96], [-5.881, 13.861, 0.0], [-1.96, 8.317, 0.0], [-5.881, 8.317, 0.0], [-9.802, 13.861, 0.0], [-1.96, 2.772, 0.0], [-7.841, 9.703, 0.0], [-3.921, 4.158, 0.0], [-3.921, 9.703, 0.0], [-7.841, 15.248, 0.0], [0.0, 4.158, 0.0], [-7.841, 11.089, 1.96], [-3.921, 5.545, 1.96], [-3.921, 11.089, 1.96], [-11.762, 11.089, 1.96], [0.0, 5.545, 1.96], [-5.881, 12.475, 1.96], [-1.96, 6.931, 1.96], [-5.881, 6.931, 1.96], [-9.802, 12.475, 1.96], [1.96, 6.931, 1.96], [-5.881, 13.861, 3.921], [-1.96, 8.317, 3.921], [-5.881, 8.317, 3.921], [1.96, 2.772, 3.921], [-1.96, 2.772, 3.921], [-7.841, 9.703, 3.921], [-3.921, 4.158, 3.921], [-3.921, 9.703, 3.921], [-7.841, 15.248, 3.921], [0.0, 4.158, 3.921], [-7.852, 11.063, 5.88], [-3.915, 5.558, 5.88], [-3.931, 11.076, 5.894], [-11.769, 11.08, 5.896], [0.002, 5.555, 5.85], [-5.895, 12.449, 5.845], [-1.955, 6.949, 5.885], [-5.885, 6.926, 5.891], [-9.801, 12.468, 5.896], [1.958, 6.935, 5.884], [-0.005, 4.153, 7.765], [-7.845, 9.625, 7.808], [-1.954, 8.39, 7.817], [-5.909, 13.817, 7.789], [-7.841, 15.239, 7.862], [-3.896, 4.209, 7.86], [-1.96, 2.797, 7.826], [-3.958, 9.71, 7.88], [-9.805, 13.856, 7.862], [-5.877, 8.254, 7.893], [0.044, 5.445, 9.739], [-1.912, 7.058, 9.771], [-5.934, 12.422, 9.728], [1.927, 6.901, 9.733], [-7.893, 10.959, 9.78], [-3.864, 5.576, 9.854], [-7.887, 16.62, 9.836], [-9.805, 12.425, 9.818], [-3.95, 11.046, 9.893], [-5.897, 6.917, 9.924], [-6.074, 13.919, 11.613], [-7.844, 9.664, 11.854], [-3.943, 4.262, 11.899], [-2.046, 8.464, 11.877], [-2.226, 2.128, 11.992], [-7.9, 15.481, 11.969], [-4.093, 9.881, 12.01], [-5.95, 8.163, 12.011], [-9.404, 13.467, 11.98], [-1.256, 5.555, 12.284], [-0.011, 2.765, 12.927], [-7.335, 12.253, 12.955], [-4.419, 12.362, 14.152], [-9.563, 11.011, 14.341], [-3.927, 7.789, 14.35], [1.843, 4.612, 14.421], [-3.275, 3.208, 14.648], [-1.967, 10.522, 15.34], [-6.616, 9.519, 15.295], [-7.399, 13.79, 15.427], [-1.187, 6.024, 15.496], [-0.346, 1.79, 15.501], [-6.274, 7.226, 17.159], [-1.613, 8.319, 17.306], [-7.038, 11.61, 17.322], [-0.75, 3.925, 17.493], [-7.768, 16.104, 17.395], [-9.746, 13.331, 18.005], [1.199, 6.683, 18.083], [-3.567, 5.544, 18.079], [-4.311, 9.994, 18.028], [-8.968, 8.85, 18.003], [-0.356, 1.669, 20.441], [-1.179, 6.111, 20.447], [-1.972, 10.518, 20.432], [-6.648, 9.438, 20.434], [-7.414, 13.88, 20.425], [1.589, 4.423, 20.439], [-3.153, 3.321, 20.48], [-3.95, 7.77, 20.456], [-4.706, 12.202, 20.455], [-9.38, 11.091, 20.404], [-0.792, 3.872, 22.927], [-1.552, 8.328, 22.917], [-6.256, 7.222, 22.894], [-7.031, 11.656, 22.949], [-7.828, 16.055, 22.875], [1.186, 6.632, 22.903], [-3.522, 5.563, 22.906], [-4.281, 9.987, 22.917], [-8.977, 8.893, 22.92], [-9.815, 13.289, 22.906], [1.602, 4.425, 25.368], [-3.11, 3.338, 25.352], [-3.94, 7.77, 25.371], [-4.704, 12.205, 25.393], [-9.418, 11.077, 25.421], [-1.164, 6.108, 25.376], [-1.959, 10.533, 25.392], [-6.659, 9.412, 25.397], [-7.435, 13.855, 25.378], [-0.36, 1.662, 25.391], [1.23, 6.662, 27.729], [-3.537, 5.564, 27.75], [-4.31, 9.99, 27.801], [-9.019, 8.846, 27.844], [-9.774, 13.326, 27.824]]}}, {"contact_face": "(010)", "contact_strains_percent": [6.3, -4.8], "area_angstrom2": 108.7, "formula": "Ge66La26Si65Sn45", "electron_barrier_eV": 0.83, "hole_barrier_eV": 0.21, "interface_energy_J_per_m2": 0.36, "rough_electron_barriers_at_the_semiconductors_upper_and_lower_faces_from_the_field_in_its_middle_eV": [0.77, 0.88], "k_mesh": [4, 2, 1], "largest_force_eV_per_angstrom": 0.069, "relaxation_settled": true, "thickest_mixed_layer_angstrom": 0.7, "contact_atoms": 71, "contact_atoms_over_3.6_angstrom_from_the_semiconductors": 54, "structure_from_the_learned_potential": {"lattice_angstrom": [[3.921, 5.545, 0.0], [-11.762, 11.089, 0.0], [-6.475, 2.071, 45.408]], "species": ["Sn", "Sn", "Sn", "Sn", "Sn", "Sn", "Sn", "Sn", "Sn", "Sn", "La", "La", "La", "La", "La", "Si", "La", "Ge", "Si", "Si", "Si", "Ge", "Ge", "Ge", "Si", "Ge", "Ge", "Ge", "Si", "Si", "Si", "Ge", "Ge", "Si", "Si", "Ge", "Si", "Si", "Ge", "Si", "Si", "Ge", "Ge", "Ge", "Ge", "Si", "Si", "Si", "Si", "Si", "Si", "Ge", "Ge", "Ge", "Ge", "Ge", "Si", "Si", "Si", "Si", "Si", "Ge", "Ge", "Ge", "Ge", "Ge", "Si", "Si", "Si", "Si", "Si", "Ge", "Ge", "Ge", "Ge", "Ge", "Si", "Si", "Si", "Si", "Si", "Ge", "Ge", "Ge", "Ge", "Ge", "Si", "Si", "Si", "Si", "Si", "Ge", "Ge", "Ge", "Ge", "Ge", "Si", "Si", "Si", "Si", "Si", "Ge", "Ge", "Ge", "Ge", "Ge", "Si", "Si", "Si", "Si", "Si", "Ge", "Ge", "Ge", "Ge", "Ge", "Ge", "Ge", "Si", "Si", "Ge", "Ge", "Si", "Ge", "Si", "Si", "Si", "Ge", "Si", "Ge", "Si", "Ge", "Si", "Ge", "Si", "Ge", "Ge", "Si", "Si", "Ge", "Ge", "Si", "Ge", "Ge", "Si", "Si", "Ge", "La", "La", "La", "La", "La", "Sn", "Sn", "Sn", "Sn", "Sn", "Sn", "Sn", "Sn", "Sn", "Sn", "La", "La", "La", "La", "La", "Sn", "Sn", "Sn", "Sn", "Sn", "Sn", "Sn", "Sn", "Sn", "Sn", "Sn", "Sn", "Sn", "Sn", "Sn", "La", "La", "La", "La", "La", "Sn", "Sn", "Sn", "Sn", "Sn", "Sn", "Sn", "Sn", "Sn", "Sn", "La", "La", "La", "La", "La"], "cartesian_positions_angstrom": [[-6.996, 11.398, -17.518], [-6.223, 6.914, -17.287], [-7.954, 15.725, -17.002], [-1.546, 7.921, -16.966], [-0.858, 3.503, -16.712], [-9.466, 10.748, -15.438], [-4.696, 11.979, -15.502], [-3.942, 7.434, -15.314], [1.446, 4.299, -14.951], [0.777, 8.342, -14.892], [-6.502, 9.3, -14.649], [-7.721, 13.47, -14.389], [-1.939, 10.213, -14.33], [-0.128, 1.378, -13.981], [-1.517, 5.701, -13.972], [-9.657, 9.736, -12.978], [-4.611, 12.508, -12.276], [-8.028, 15.593, -12.014], [-9.676, 13.724, -11.942], [-1.813, 8.217, -11.945], [-1.985, 2.804, -11.931], [-3.875, 4.336, -11.919], [0.152, 4.117, -11.921], [-7.493, 10.28, -11.941], [-5.858, 8.255, -11.865], [-3.848, 9.585, -11.844], [-1.91, 6.917, -9.899], [1.968, 6.973, -9.899], [0.025, 0.033, -9.878], [0.042, 5.492, -9.913], [-3.927, 5.571, -9.874], [-9.764, 12.517, -9.843], [-5.965, 6.891, -9.837], [-7.801, 11.156, -9.747], [-3.994, 10.967, -9.735], [-5.906, 12.574, -9.692], [-1.908, 8.275, -7.893], [-1.961, 2.781, -7.897], [-7.837, 15.283, -7.874], [-5.914, 8.28, -7.862], [1.968, 2.79, -7.868], [-3.91, 4.189, -7.889], [0.009, 4.172, -7.888], [-7.845, 9.704, -7.834], [-3.905, 9.604, -7.801], [-5.884, 13.888, -7.755], [-7.841, 11.093, -5.879], [-3.914, 5.539, -5.896], [-3.922, 11.067, -5.885], [-11.769, 11.104, -5.894], [0.01, 5.536, -5.9], [-5.878, 12.466, -5.844], [-1.943, 6.927, -5.896], [-5.884, 6.916, -5.885], [-9.799, 12.491, -5.896], [1.958, 6.954, -5.905], [-5.881, 13.861, -3.921], [-1.96, 8.317, -3.921], [-5.881, 8.317, -3.921], [-9.802, 13.861, -3.921], [-1.96, 2.772, -3.921], [-7.841, 9.703, -3.921], [-3.921, 4.158, -3.921], [-3.921, 9.703, -3.921], [-7.841, 15.248, -3.921], [0.0, 4.158, -3.921], [-7.841, 11.089, -1.96], [-3.921, 5.545, -1.96], [-3.921, 11.089, -1.96], [0.0, 0.0, -1.96], [0.0, 5.545, -1.96], [-5.881, 12.475, -1.96], [-1.96, 6.931, -1.96], [-5.881, 6.931, -1.96], [-9.802, 12.475, -1.96], [1.96, 6.931, -1.96], [-5.881, 13.861, 0.0], [-1.96, 8.317, 0.0], [-5.881, 8.317, 0.0], [-9.802, 13.861, 0.0], [-1.96, 2.772, 0.0], [-7.841, 9.703, 0.0], [-3.921, 4.158, 0.0], [-3.921, 9.703, 0.0], [-7.841, 15.248, 0.0], [0.0, 4.158, 0.0], [-7.841, 11.089, 1.96], [-3.921, 5.545, 1.96], [-3.921, 11.089, 1.96], [-11.762, 11.089, 1.96], [0.0, 5.545, 1.96], [-5.881, 12.475, 1.96], [-1.96, 6.931, 1.96], [-5.881, 6.931, 1.96], [-9.802, 12.475, 1.96], [1.96, 6.931, 1.96], [-5.881, 13.861, 3.921], [-1.96, 8.317, 3.921], [-5.881, 8.317, 3.921], [1.96, 2.772, 3.921], [-1.96, 2.772, 3.921], [-7.841, 9.703, 3.921], [-3.921, 4.158, 3.921], [-3.921, 9.703, 3.921], [-7.841, 15.248, 3.921], [0.0, 4.158, 3.921], [-7.862, 11.084, 5.903], [-3.921, 5.54, 5.869], [-3.93, 11.106, 5.866], [-11.763, 11.074, 5.913], [0.018, 5.532, 5.892], [-5.902, 12.481, 5.885], [-1.952, 6.911, 5.863], [-5.882, 6.936, 5.868], [-9.808, 12.486, 5.914], [1.975, 6.931, 5.898], [-3.907, 4.118, 7.798], [-3.914, 9.713, 7.809], [-5.894, 8.353, 7.803], [-1.969, 8.308, 7.804], [0.03, 4.158, 7.869], [-7.884, 9.701, 7.881], [-5.924, 13.853, 7.86], [-7.864, 15.264, 7.917], [-1.926, 2.759, 7.88], [-9.796, 13.821, 7.936], [-3.945, 5.521, 9.72], [-5.864, 6.951, 9.714], [-3.912, 11.114, 9.754], [-1.981, 6.91, 9.744], [0.005, 5.575, 9.809], [-5.902, 12.44, 9.795], [-7.848, 11.01, 9.922], [1.966, 6.974, 9.901], [-7.852, 16.599, 9.955], [-9.806, 12.468, 9.973], [-4.08, 4.16, 11.694], [-5.7, 8.266, 11.725], [-2.072, 8.201, 11.745], [-3.891, 9.894, 11.773], [-0.042, 4.399, 11.879], [-5.871, 13.613, 11.88], [-7.739, 15.163, 11.928], [-7.84, 9.64, 11.94], [-1.952, 2.804, 11.929], [1.822, 2.843, 11.956], [-4.596, 6.386, 13.0], [-8.141, 12.295, 13.87], [2.288, 5.712, 13.88], [-7.748, 7.673, 14.202], [-2.109, 4.671, 14.259], [-2.963, 8.922, 14.441], [0.633, 2.725, 14.743], [-6.483, 15.204, 14.823], [-5.726, 10.536, 15.244], [-0.208, 7.362, 15.247], [-4.994, 6.138, 15.57], [-8.836, 14.511, 16.512], [-1.747, 2.3, 16.892], [-8.109, 10.062, 16.9], [-2.477, 6.753, 17.288], [-3.493, 11.135, 17.307], [-0.554, 9.504, 17.961], [0.288, 5.009, 17.797], [-10.803, 11.742, 17.698], [-6.216, 12.903, 17.801], [-5.39, 8.39, 17.943], [-2.969, 8.957, 20.219], [-2.094, 4.531, 20.198], [2.566, 5.668, 20.158], [-8.492, 12.252, 20.154], [-7.74, 7.844, 20.194], [-0.22, 7.206, 20.208], [0.58, 2.816, 20.197], [-6.514, 15.108, 20.182], [-5.733, 10.687, 20.196], [-4.931, 6.185, 20.255], [-2.564, 6.744, 22.644], [-1.775, 2.299, 22.64], [-8.832, 14.502, 22.569], [-8.048, 10.078, 22.665], [-3.347, 11.179, 22.7], [-5.317, 8.415, 22.622], [-0.595, 9.514, 22.626], [0.19, 5.071, 22.692], [-10.784, 11.725, 22.689], [-6.083, 12.852, 22.643], [-4.967, 6.205, 25.098], [-0.223, 7.367, 25.075], [0.528, 2.843, 25.099], [-6.492, 14.986, 25.108], [-5.725, 10.576, 25.099], [-2.998, 8.938, 25.112], [-2.233, 4.54, 25.118], [2.573, 5.636, 25.089], [-8.382, 12.313, 25.088], [-7.647, 7.86, 25.14], [-5.332, 8.387, 27.556], [-0.727, 9.532, 27.479], [0.187, 5.151, 27.359], [-10.668, 11.722, 27.394], [-6.033, 12.766, 27.495]]}, "structure_relaxed_in_r2scan": {"lattice_angstrom": [[3.921, 5.545, 0.0], [-11.762, 11.089, 0.0], [-6.502, 2.05, 45.506]], "species": ["Sn", "Sn", "Sn", "Sn", "Sn", "Sn", "Sn", "Sn", "Sn", "Sn", "La", "La", "La", "La", "La", "Si", "La", "Ge", "Si", "Si", "Si", "Ge", "Ge", "Ge", "Si", "Ge", "Ge", "Ge", "Si", "Si", "Si", "Ge", "Ge", "Si", "Si", "Ge", "Si", "Si", "Ge", "Si", "Si", "Ge", "Ge", "Ge", "Ge", "Si", "Si", "Si", "Si", "Si", "Si", "Ge", "Ge", "Ge", "Ge", "Ge", "Si", "Si", "Si", "Si", "Si", "Ge", "Ge", "Ge", "Ge", "Ge", "Si", "Si", "Si", "Si", "Si", "Ge", "Ge", "Ge", "Ge", "Ge", "Si", "Si", "Si", "Si", "Si", "Ge", "Ge", "Ge", "Ge", "Ge", "Si", "Si", "Si", "Si", "Si", "Ge", "Ge", "Ge", "Ge", "Ge", "Si", "Si", "Si", "Si", "Si", "Ge", "Ge", "Ge", "Ge", "Ge", "Si", "Si", "Si", "Si", "Si", "Ge", "Ge", "Ge", "Ge", "Ge", "Ge", "Ge", "Si", "Si", "Ge", "Ge", "Si", "Ge", "Si", "Si", "Si", "Ge", "Si", "Ge", "Si", "Ge", "Si", "Ge", "Si", "Ge", "Ge", "Si", "Si", "Ge", "Ge", "Si", "Ge", "Ge", "Si", "Si", "Ge", "La", "La", "La", "La", "La", "Sn", "Sn", "Sn", "Sn", "Sn", "Sn", "Sn", "Sn", "Sn", "Sn", "La", "La", "La", "La", "La", "Sn", "Sn", "Sn", "Sn", "Sn", "Sn", "Sn", "Sn", "Sn", "Sn", "Sn", "Sn", "Sn", "Sn", "Sn", "La", "La", "La", "La", "La", "Sn", "Sn", "Sn", "Sn", "Sn", "Sn", "Sn", "Sn", "Sn", "Sn", "La", "La", "La", "La", "La"], "cartesian_positions_angstrom": [[-6.95, 11.43, -17.556], [-6.243, 6.898, -17.316], [-7.915, 15.755, -16.941], [-1.522, 7.893, -16.939], [-0.832, 3.533, -16.638], [-9.455, 10.7, -15.398], [-4.728, 11.977, -15.531], [-3.947, 7.422, -15.352], [1.472, 4.318, -14.875], [0.792, 8.31, -14.858], [-6.483, 9.3, -14.601], [-7.693, 13.419, -14.306], [-1.96, 10.236, -14.297], [-0.082, 1.379, -13.928], [-1.578, 5.71, -13.861], [-9.708, 9.764, -12.933], [-4.619, 12.543, -12.27], [-8.077, 15.606, -11.966], [-9.675, 13.708, -11.908], [-1.826, 8.244, -11.94], [-2.018, 2.784, -11.916], [-3.878, 4.35, -11.916], [0.154, 4.087, -11.914], [-7.513, 10.339, -11.952], [-5.844, 8.239, -11.862], [-3.858, 9.612, -11.853], [-1.922, 6.94, -9.885], [1.964, 6.96, -9.87], [0.024, 0.033, -9.828], [0.028, 5.504, -9.897], [-3.926, 5.582, -9.868], [-9.759, 12.507, -9.817], [-5.954, 6.91, -9.818], [-7.807, 11.136, -9.721], [-3.984, 10.982, -9.747], [-5.92, 12.568, -9.705], [-1.913, 8.297, -7.88], [-1.973, 2.792, -7.882], [-7.838, 15.262, -7.853], [-5.914, 8.285, -7.838], [1.964, 2.786, -7.853], [-3.918, 4.203, -7.88], [0.005, 4.165, -7.88], [-7.85, 9.69, -7.814], [-3.916, 9.618, -7.809], [-5.878, 13.87, -7.754], [-7.843, 11.093, -5.874], [-3.912, 5.543, -5.889], [-3.923, 11.068, -5.884], [-11.767, 11.102, -5.89], [0.005, 5.539, -5.898], [-5.88, 12.462, -5.844], [-1.946, 6.933, -5.895], [-5.883, 6.912, -5.876], [-9.801, 12.488, -5.889], [1.956, 6.95, -5.903], [-5.881, 13.861, -3.921], [-1.96, 8.317, -3.921], [-5.881, 8.317, -3.921], [-9.802, 13.861, -3.921], [-1.96, 2.772, -3.921], [-7.841, 9.703, -3.921], [-3.921, 4.158, -3.921], [-3.921, 9.703, -3.921], [-7.841, 15.248, -3.921], [0.0, 4.158, -3.921], [-7.841, 11.089, -1.96], [-3.921, 5.545, -1.96], [-3.921, 11.089, -1.96], [0.0, 0.0, -1.96], [0.0, 5.545, -1.96], [-5.881, 12.475, -1.96], [-1.96, 6.931, -1.96], [-5.881, 6.931, -1.96], [-9.802, 12.475, -1.96], [1.96, 6.931, -1.96], [-5.881, 13.861, 0.0], [-1.96, 8.317, 0.0], [-5.881, 8.317, 0.0], [-9.802, 13.861, 0.0], [-1.96, 2.772, 0.0], [-7.841, 9.703, 0.0], [-3.921, 4.158, 0.0], [-3.921, 9.703, 0.0], [-7.841, 15.248, 0.0], [0.0, 4.158, 0.0], [-7.841, 11.089, 1.96], [-3.921, 5.545, 1.96], [-3.921, 11.089, 1.96], [-11.762, 11.089, 1.96], [0.0, 5.545, 1.96], [-5.881, 12.475, 1.96], [-1.96, 6.931, 1.96], [-5.881, 6.931, 1.96], [-9.802, 12.475, 1.96], [1.96, 6.931, 1.96], [-5.881, 13.861, 3.921], [-1.96, 8.317, 3.921], [-5.881, 8.317, 3.921], [1.96, 2.772, 3.921], [-1.96, 2.772, 3.921], [-7.841, 9.703, 3.921], [-3.921, 4.158, 3.921], [-3.921, 9.703, 3.921], [-7.841, 15.248, 3.921], [0.0, 4.158, 3.921], [-7.857, 11.086, 5.894], [-3.915, 5.549, 5.854], [-3.927, 11.11, 5.863], [-11.76, 11.078, 5.908], [0.022, 5.532, 5.886], [-5.9, 12.484, 5.882], [-1.945, 6.916, 5.862], [-5.878, 6.939, 5.866], [-9.804, 12.486, 5.914], [1.978, 6.932, 5.891], [-3.898, 4.129, 7.771], [-3.903, 9.722, 7.8], [-5.88, 8.364, 7.79], [-1.958, 8.326, 7.789], [0.035, 4.175, 7.871], [-7.877, 9.695, 7.858], [-5.911, 13.844, 7.859], [-7.849, 15.262, 7.91], [-1.918, 2.779, 7.854], [-9.788, 13.837, 7.928], [-3.906, 5.556, 9.663], [-5.84, 6.959, 9.697], [-3.884, 11.116, 9.743], [-1.969, 6.961, 9.742], [0.0, 5.606, 9.8], [-5.883, 12.424, 9.787], [-7.819, 10.985, 9.896], [1.964, 6.998, 9.874], [-7.849, 16.622, 9.933], [-9.782, 12.45, 9.954], [-4.06, 4.216, 11.63], [-5.647, 8.272, 11.718], [-2.017, 8.26, 11.743], [-3.863, 9.962, 11.805], [-0.039, 4.42, 11.863], [-5.855, 13.606, 11.861], [-7.709, 15.161, 11.914], [-7.819, 9.619, 11.935], [-1.954, 2.838, 11.897], [1.819, 2.864, 11.92], [-4.535, 6.396, 12.999], [-8.117, 12.277, 13.741], [2.238, 5.729, 13.773], [-7.739, 7.598, 14.142], [-2.112, 4.667, 14.223], [-3.028, 8.845, 14.424], [0.654, 2.716, 14.689], [-6.497, 15.204, 14.767], [-5.738, 10.518, 15.233], [-0.224, 7.354, 15.243], [-5.03, 6.065, 15.537], [-8.844, 14.514, 16.442], [-1.777, 2.251, 16.849], [-8.111, 10.087, 16.854], [-2.541, 6.72, 17.316], [-3.486, 11.129, 17.322], [-0.576, 9.458, 17.902], [0.229, 4.983, 17.765], [-10.819, 11.725, 17.681], [-6.186, 12.909, 17.76], [-5.39, 8.396, 17.872], [-2.975, 8.949, 20.227], [-2.135, 4.526, 20.207], [2.545, 5.673, 20.197], [-8.484, 12.279, 20.183], [-7.711, 7.847, 20.188], [-0.279, 7.183, 20.187], [0.523, 2.792, 20.184], [-6.497, 15.111, 20.176], [-5.753, 10.665, 20.16], [-4.958, 6.167, 20.226], [-2.575, 6.735, 22.653], [-1.765, 2.288, 22.705], [-8.821, 14.505, 22.639], [-8.052, 10.064, 22.667], [-3.344, 11.183, 22.67], [-5.31, 8.43, 22.63], [-0.595, 9.49, 22.628], [0.179, 5.063, 22.707], [-10.76, 11.731, 22.731], [-6.074, 12.837, 22.643], [-4.977, 6.185, 25.126], [-0.203, 7.386, 25.134], [0.503, 2.845, 25.18], [-6.557, 14.957, 25.157], [-5.778, 10.551, 25.171], [-2.972, 8.968, 25.137], [-2.218, 4.544, 25.149], [2.552, 5.649, 25.116], [-8.398, 12.283, 25.135], [-7.667, 7.88, 25.148], [-5.316, 8.371, 27.605], [-0.687, 9.558, 27.59], [0.209, 5.183, 27.469], [-10.709, 11.691, 27.502], [-6.078, 12.728, 27.602]]}}], "notes_on_the_results": {"notes": ["at hole barriers under 0.13 eV the Fermi level is inside r²SCAN's own valence band, whose holes may hold the barrier up", "the search could add or remove atoms at the chemical potentials given, as if from a reservoir, and the interface energy includes what that gained; had the two crystals been their only source, with pure elements left over, the same cells would give 0.97 J/m², or less if those elements reacted in turn"]}, "run_times": ["structure search with the learned potential PET-MAD, 2 runs (202 to 204 atoms): 748 to 1,286 s each on 16 vCPUs (AMD EPYC, Intel Xeon).", "r²SCAN relaxation in our DFT code, 2 runs (202 to 204 atoms): 165 to 340 s each on 60 vCPUs (AMD EPYC).", "r²SCAN single point in our DFT code (204 atoms): 1,076 s on 60 vCPUs (AMD EPYC).", "r²SCAN single point in our DFT code (202 atoms): 206 s on 60 vCPUs (AMD EPYC)."]}